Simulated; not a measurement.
{"step": "MoO2I2* → MoOI2* + O*", "covered_by": "I*, 6 in the cell, or 5.4 a nm²", "face": "Mo(321)", "about": "Part of a network of reactions for the thermal atomic layer deposition of Mo on itself. The slab was cut from the crystal at rev-vdW-DF2's lattice (a = 3.149 Å), and is 8.2 Å thick, with its lowest 45% of atoms held. It has narrow (110) terraces, between close-packed steps. In rev-vdW-DF2's tests of this slab with Cl, CO and an adatom, a finer k-mesh than the energies' moved an energy of adsorption by up to 0.02 eV (0.9%), a wider cell (where the site was the same) by 0.010 eV (0.5%), and more held layers by 0.007 eV (0.4%), where the percentages are of those energies' mean size.", "method": "Plane-wave PAW DFT in our DFT code. rev-vdW-DF2 made the structures and vibrations, from starts that learned potentials proposed, and r²SCAN+rVV10, optB88-vdW and RPBE are single points on those structures. optB88-vdW is close kin to rev-vdW-DF2, so their agreement shows little. RPBE has no dispersion, so it binds large fragments too weakly, to the slab and to each other. A star marks what is adsorbed. Energies are electronic, with no zero-point energy unless they say so. PET-MAD ran with D3 dispersion. The slab is Mo66, with its lowest 30 atoms held, in a cell of 1.11 nm² by 25 Å, with a dipole correction. Its k-mesh is 2×2 shifted for structures and 3×3 for energies, which are extrapolated from a Gaussian smearing of 0.2 eV. Each energy had a search for lower electronic states. rev-vdW-DF2's also tested for a magnet, and the other methods have spin only where it found one. In a bond or a structure the slab's atoms are marked (s) and the layer's (l), and z is from the slab's highest atom under the layer alone. Atoms count as bonded within 1.22 times the sum of their covalent radii plus 0.1 Å, and hollows of different stacking aren't told apart. Wavenumbers are with the slab held still, so by the reduced mass the stretch of a bond to one of its atoms is too low, by up to about half where that atom is much the lighter. The layer is held still too, so the stretch of a heavy atom's bond to one of its light atoms can be several times too low. The layer's copies are spectators, and whatever the equation names is added to them. Every structure has that same count, which stay whole on the slab but are arranged anew, and its energy is taken against the layer alone, as its own search arranged it, which needn't be the lowest way. What is added can squeeze the spectators into the rest of a small cell, which can cost more than on a wide face at this coverage. Only a metal atom that is added, bare or in a complex, may bond to spectators, and not if one of its ligands is their like. Any other bond to one counts as another species, and so as another step. Whether such a layer would form, or last at a process's temperature, isn't tested here. Each reactant and product is at its lowest found, in a cell of its own with the whole layer. But MoO2I2* was sought by landing the free molecule, so a lower form may lie behind a barrier. A path may pass through such a form, and the values still count from the given one.", "the_layer_alone_in_rev-vdW-DF2": {"copies_by_their_bonds": {"I to 3 Mo": 3, "I to 2 Mo": 3}}, "search": "The learned potential PET-MAD began 18 scans and 40 guesses with the bonds half made, tried tops in 64 further arrangements of the spectators, and refined the lowest. Another search began from a low pose of MoO2I2* that DFT had relaxed. DFT tried only the lowest few paths, and a lower one may exist. Moves between sites, of the spectators too, are taken to be faster than the step.", "known_errors": ["Against 15 barriers of small molecules on Ru, Rh, Ir and NiAl, derived from measurements (three are those of functionals that match molecular beams, one of them RPBE), the mean absolute error was 0.41 eV (46% of the mean size) in rev-vdW-DF2, 0.50 (55%) in r²SCAN+rVV10, 0.35 (39%) in optB88-vdW and 0.16 (18%) in RPBE. On average rev-vdW-DF2 put the 7 from the gas 0.56 eV (77%) too low, the 5 splittings on the surface 0.29 eV (31%) too low and the 3 recombinations 0.28 eV (22%) too high. In rev-vdW-DF2, 29 differences between them of over 0.2 eV (0.87 on average) were 58% off, and 86% had the right sign. So rev-vdW-DF2 missed our pass mark (0.2 eV and 25%, with differences under 50% off and 85% right in sign). RPBE met it. Trends between faces are barely tested. No measured case had a halogen, a precursor or a large ligand, or was on Mo or a silicide.", "In all 26 whole reactions that were checked against tabulated enthalpies (of metal halides, carbonyls and RuO₄), all four methods put the way from the gaseous precursor to the film too far uphill, by a mean 1.6 to 1.9 eV a molecule (47% to 57% of the mean size). Their spread doesn't show this error, and how it's shared among the steps is unknown.", "That check is of clean faces. Among spectators only two values were checked, water's binding among O on Ru and CO's barrier to burning among O on Rh (with 0.44 of a layer, against the measured 0.5), and the mean absolute error was 0.18 eV (20% of the mean size) in rev-vdW-DF2, 0.33 (37%) in r²SCAN+rVV10, 0.18 (21%) in optB88-vdW and 0.27 (30%) in RPBE. These are too few for a pass.", "A lower arrangement may exist. A fragment that is no step's reactant has seldom had such a start.", "Of 161 random states and tops on covered faces, a search twice as long from another seed found one lower by over 0.1 eV for 29 (18%), by 1.12 eV at most, and only a higher one for 25. It found one for 1 of the 2 that had none.", "In 14 random cases with no spin in the narrower cells, VASP's r²SCAN+rVV10 gave the saddles' heights over their two ends within 0.008 eV of this program's on average (1.0% of their mean size), and 0.04 eV at worst."], "outcome": "The top is a saddle that was converged on DFT's forces, with a negative curvature along its mode. DFT relaxations from its two sides gave the structures before and after it. Those could stop at 0.05 eV/Å, so either may be a shelf and no true minimum.", "top_above_the_reactants_eV": {"covered": {"rev-vdW-DF2": 0.79, "r²SCAN+rVV10": 0.83, "optB88-vdW": 0.69, "RPBE": 0.62, "range": "0.21 eV, 29% of their mean size (0.14 eV without RPBE)"}, "clean": {"rev-vdW-DF2": 0.19, "r²SCAN+rVV10": 0.18, "optB88-vdW": 0.15, "RPBE": 0.09}}, "top_above_the_free_molecule_eV": {"covered": {"rev-vdW-DF2": -3.31, "r²SCAN+rVV10": -3.79, "optB88-vdW": -3.11, "RPBE": -0.41, "range": "3.38 eV, 127% of their mean size (0.68 eV without RPBE)", "signs": "agree"}, "clean": {"rev-vdW-DF2": -6.87, "r²SCAN+rVV10": -7.63, "optB88-vdW": -6.74, "RPBE": -4.72}}, "rise_of_the_top_from_the_clean_face_eV": {"rev-vdW-DF2": 3.56, "r²SCAN+rVV10": 3.84, "optB88-vdW": 3.63, "RPBE": 4.32, "range": "0.76 eV, 20% of their mean size (0.28 eV without RPBE)", "signs": "agree"}, "entrance": "PET-MAD pressed the molecule through the layer onto the slab and lifted it off in several ways, and DFT relaxed only the highest point of the lowest one or two, with the height of its centre held and springs that keep its bonds from stretching far, which can raise it. A point whose layer then moved by over 0.8 Å is passed over, so the easiest way in may be lower. It lay 4.1 Å from the slab, and at 0.33 eV against the free molecule in rev-vdW-DF2. It was still 1.5 Å above the layer there, so that energy probably comes from bending the molecule or rearranging the layer, which weren't told apart. It may be a real cost of getting ready to bind, or may be the search's. The layer moved by up to 0.4 Å in that relaxation, so a point further in may lie higher.", "rates": {"about": "By transition-state theory, at kT/h over the highest in free energy of the top and the two sides, with no tunnelling, diffusion or count of equivalent paths. Where two fragments meet, a constant is per site, and is to be multiplied by both coverages. The adsorbate's atoms vibrate harmonically on a rigid slab, with imaginary modes and those under 50 cm⁻¹ raised to that, which understates the entropy of what is loosely bound. They leave out the layer's own vibrations and the entropy of its arrangements. The products apart have no energy here, so no rise to them is counted.", "°C": [200, 300, 400], "forward": {"rev-vdW-DF2_zero_point_change_to_the_top_eV": -0.01, "rev-vdW-DF2_prefactor_over_the_top_at_300_°C_per_s": "6.0e+12", "log10_rate_constant_per_s": {"rev-vdW-DF2": [4.5, 6.0, 7.0], "r²SCAN+rVV10": [4.0, 5.6, 6.7], "optB88-vdW": [5.5, 6.8, 7.7], "RPBE": [6.3, 7.4, 8.3], "range": [2.3, 1.8, 1.6], "range_without_RPBE": [1.5, 1.2, 1.0]}}, "from_the_gas": {"about": "Of an ideal gas that is trapped at every collision, and then either leaves or takes this step, on 15 sites a nm². It assumes a free way to where the path begins, which may be a ready hole in the layer, so the real chance may be orders of magnitude lower.", "collisions_per_site_and_s_at_10_Pa": [4100.0, 3800.0, 3500.0], "log10_chance_per_collision_if_the_way_in_is_free": {"rev-vdW-DF2": [0.0, 0.0, 0.0], "r²SCAN+rVV10": [0.0, 0.0, 0.0], "optB88-vdW": [0.0, 0.0, 0.0], "RPBE": [-2.9, -3.4, -3.8], "range": [2.9, 3.4, 3.8], "range_without_RPBE": [0.0, 0.0, 0.0]}}}, "in_rev-vdW-DF2": {"apart": {"MoO2I2*": "Mo to 6 Mo; I to 1 Mo; I to 3 Mo; O to 3 Mo; O to 2 Mo", "O*": "O to 3 Mo"}, "along_the_path": {"before": {"eV_against_the_top_on_the_structures_mesh": -0.37, "parting_Mo1–O4_Å": 2.04, "bonded": "Mo to 5 Mo; I to 1 Mo (×2); O to 3 Mo; O to 2 Mo"}, "top": {"eV_against_the_top_on_the_structures_mesh": 0.0, "parting_Mo1–O4_Å": 2.55, "bonded": "Mo to 6 Mo; I to 1 Mo (×2); O to 3 Mo; O to 1 Mo"}, "after": {"eV_against_the_top_on_the_structures_mesh": -0.25, "parting_Mo1–O4_Å": 3.31, "bonded": "Mo to 5 Mo; I to 2 Mo (×2); O to 3 Mo; O to 1 Mo"}}, "at_the_top": {"bonds_to_the_slab_Å": {"Mo1–Mo(s)": [2.6, 2.77, 2.94, 2.99, 3.23, 3.29], "I2–Mo(s)": [2.73], "I3–Mo(s)": [2.81], "O4–Mo(s)": [1.98, 2.05, 2.14], "O5–Mo(s)": [1.98]}, "own_bonds_Å": {"Mo1–I2": 2.92, "Mo1–I3": 2.76, "Mo1–O4": 2.55, "Mo1–O5": 1.85}, "bader_charge_e": -1.85, "bader_charges_e": {"Mo1": 0.88, "I2": -0.35, "I3": -0.36, "O4": -1.09, "O5": -0.94}, "work_function_eV": {"the_layer_alone": 4.39, "with_it": 4.59}, "wavenumbers_cm-1": "82i 52 73 75 111 112 128 143 201 216 307 419 423 540 640", "to_the_nearest_spectators_Å": ["O4–I(l) 3.03", "I3–I(l) 3.70", "I3–I(l) 3.74"], "structure_Å": "Mo1 0.00 0.00 0.95; I2 -2.39 -0.05 2.63; I3 -0.05 2.54 2.01; O4 2.23 -0.86 0.06; O5 0.23 -1.73 1.56; Mo(s) -0.72 0.22 -1.54; Mo(s) 1.29 -1.67 -1.58; Mo(s) 2.27 0.94 -0.77; Mo(s) 0.32 2.71 -0.77; Mo(s) -2.72 -0.55 -0.03; Mo(s) -0.72 -2.51 0.00; Mo(s) 4.20 -1.07 -0.77; I(l) 4.07 -3.00 1.17; I(l) -0.74 6.13 2.61; I(l) -3.50 3.60 1.06"}}, "doubts": ["Some of these results are doubtful; see the notes after them."], "notes_on_the_results": {"doubts": ["On PET-MAD 84 of 112 starts of MoO2I2* on the clean face broke up, so it may split as it lands. Its state is only the lowest that stayed whole."]}, "run_times": ["a search for a fragment's layers with the learned potential PET-MAD (78 atoms): 1,413 s on 16 vCPUs (AMD EPYC).", "anneals by molecular dynamics, and relaxations with a learned potential, and not DFT (72 atoms): 88 s on one shared H100.", "relaxations with a learned potential, and not DFT (72 atoms): 1 s on one shared H100.", "rev-vdW-DF2 relaxation of a slab in our DFT code, 4 runs (72 atoms): 96 to 113 s each on 16 vCPUs (AMD EPYC).", "rev-vdW-DF2 single point on a slab in our DFT code, with a search for lower electronic states, 3 runs (72 to 77 atoms): 29 to 704 s each on 16 vCPUs (AMD EPYC, Intel Xeon).", "a search for a fragment's poses with the learned potential PET-MAD (71 atoms): 1,011 s on 16 vCPUs (AMD EPYC).", "a search for a step's saddles with the learned potential PET-MAD, 3 runs (71 to 77 atoms): 445 to 2,441 s each on 16 vCPUs (AMD EPYC).", "a search for a fragment's poses among spectators with the learned potential PET-MAD (77 atoms): 457 s on 16 vCPUs (AMD EPYC).", "rev-vdW-DF2 search for a saddle and its ends in our DFT code, with the learned potential PET-MAD choosing the steps, 2 runs (77 atoms): 650 to 1,073 s each on 16 vCPUs (AMD EPYC).", "r²SCAN+rVV10 single point on a slab in our DFT code, with a search for lower electronic states, 2 runs (72 to 77 atoms): 238 to 517 s each on 16 vCPUs (AMD EPYC, Intel Xeon).", "optB88-vdW single point on a slab in our DFT code, with a search for lower electronic states, 2 runs (72 to 77 atoms): 55 to 90 s each on 16 vCPUs (AMD EPYC).", "RPBE single point on a slab in our DFT code, with a search for lower electronic states, 2 runs (72 to 77 atoms): 59 to 70 s each on 16 vCPUs (AMD EPYC).", "rev-vdW-DF2 force constants of an adsorbate by finite differences in our DFT code (77 atoms): 852 s on 16 vCPUs (Intel Xeon)."]}